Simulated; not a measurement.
{"series": "Ni(CH3N(CH2)CH2CH2N(CH3)CH3)Cl2*, on the clean faces of conductors", "what_changes": "the face", "about": "These values are gathered from the members' own records, and the series may have further members that aren't given here. A pair of members is compared in the methods that have both. The methods disagree on it if two put it in opposite orders, each by more than any stated margin, and it's otherwise too close to tell if one is within that margin. Signs are counted likewise. A percentage is null where the mean size is within the margin. Agreement between methods doesn't show that they're right.", "quantities": [{"quantity": "the energy of Ni(solid) + 6 CH4(g) + 2 NH3(g) + 2 HCl(g) → Ni(CH3N(CH2)CH2CH2N(CH3)CH3)Cl2* + 8.5 H2(g), in eV", "methods_and_checks": ["Plane-wave PAW DFT. rev-vdW-DF2 made the structures and vibrations, from starts that learned potentials proposed, and r²SCAN+rVV10, optB88-vdW and RPBE are single points on those structures. optB88-vdW is close kin to rev-vdW-DF2, so their agreement shows little, and RPBE has no dispersion, so it binds large fragments too weakly. A star marks what is adsorbed. Each fragment is alone in its cell on a clean face, where a film that grows is crowded and rough. Energies are electronic, with no zero-point energy unless they say so. Against 9 binding energies of H, O and small molecules on Ru, Rh and Ir, derived from measurements, the mean absolute error was 0.33 eV (29% of the mean size) in rev-vdW-DF2, 0.49 (43%) in r²SCAN+rVV10, 0.33 (29%) in optB88-vdW and 0.29 (25%) in RPBE. In rev-vdW-DF2, all of them were too strong. RPBE's error is mostly that of NH₃ and two alkanes, which it binds too weakly or not at all. In rev-vdW-DF2, 7 differences between them of over 0.2 eV (0.61 on average) were 25% off, and 100% had the right sign. So rev-vdW-DF2 missed our pass mark (0.2 eV and 25%, with differences under 50% off and 85% right in sign). Trends between faces are barely tested. No measured case had a halogen, a precursor or a large ligand, or was on Mo or a compound. In all 26 whole reactions that were checked against tabulated enthalpies (of metal halides, carbonyls and RuO₄), all four methods put the way from the gaseous precursor to the film too far uphill, by a mean 1.6 to 1.9 eV a molecule (47% to 57% of the mean size). Their spread doesn't show this error, and how it's shared among the steps is unknown."], "members": [{"member": "NiAl(100)", "rev-vdW-DF2": -0.42, "r²SCAN+rVV10": -0.11, "optB88-vdW": -0.78, "RPBE": 3.27}, {"member": "NiAl(110)", "note": "In DFT 1 of its 6 starts didn't stay whole, and the lowest of those became Ni(CH3N(CH2)CH2CH2N(CH3)CH3)Cl* + Cl*, so this minimum may be a high and short-lived one, whose energy is no guide to how strongly the face binds it.", "rev-vdW-DF2": 3.43, "r²SCAN+rVV10": 3.84, "optB88-vdW": 3.08, "RPBE": 7.17}, {"member": "NiSi(111)", "note": "In DFT 1 of its 3 starts didn't stay whole, and the lowest of those became NiCl2* + CH3N(CH2)CH2CH2N(CH3)CH3*, so this minimum may be a high and short-lived one, whose energy is no guide to how strongly the face binds it.", "rev-vdW-DF2": 1.8, "r²SCAN+rVV10": 2.08, "optB88-vdW": 1.54, "RPBE": 5.6}, {"member": "Ni₂Al₃(10-11)", "rev-vdW-DF2": 0.36, "r²SCAN+rVV10": 0.81, "optB88-vdW": -0.01, "RPBE": 3.94}], "agreement": {"margin": 0.05, "all methods but RPBE": {"on_each_member's_sign": {"agree": 3, "disagree": 0, "too_close_to_tell": 1}, "on_each_pair's_order": {"agree": 6, "disagree": 0}}, "all methods": {"on_each_member's_sign": {"agree": 2, "disagree": 1, "too_close_to_tell": 1}, "on_each_pair's_order": {"agree": 6, "disagree": 0}}, "r²SCAN+rVV10 against rev-vdW-DF2": {"on_each_member's_sign": {"agree": 4, "disagree": 0}, "on_each_pair's_order": {"agree": 6, "disagree": 0}, "mean_difference": 0.362, "mean_absolute_difference_as_percent_of_the_mean_size": 24.1, "mean_absolute_difference_in_changes_between_members_as_percent_of_their_mean_size": 4.7}, "optB88-vdW against rev-vdW-DF2": {"on_each_member's_sign": {"agree": 3, "disagree": 0, "too_close_to_tell": 1}, "on_each_pair's_order": {"agree": 6, "disagree": 0}, "mean_difference": -0.335, "mean_absolute_difference_as_percent_of_the_mean_size": 22.3, "mean_absolute_difference_in_changes_between_members_as_percent_of_their_mean_size": 2.6}, "RPBE against rev-vdW-DF2": {"on_each_member's_sign": {"agree": 3, "disagree": 1}, "on_each_pair's_order": {"agree": 6, "disagree": 0}, "mean_difference": 3.7, "mean_absolute_difference_as_percent_of_the_mean_size": 246.4, "mean_absolute_difference_in_changes_between_members_as_percent_of_their_mean_size": 5.5}}}]}